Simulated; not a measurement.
{"formula": "CdTe", "space_group": "F-43m", "property": "point defect", "of": {"defect": "interstitial Cu"}, "method": {"name": "r²SCAN+rVV10 supercell at one k-point, searched from several starting structures in PBEsol, corrected for its size, and set against HSE06's band edges, with the energies of the states that are stable or nearly so from a larger supercell of 128 atoms", "program": "VASP 6.6.1, with our DFT code for the band edges and the permittivity, and pydefect 0.10.1 for the correction", "known_error": "This sort of defect wasn't checked systematically, but donors' levels deeper than 0.1 eV were 0.4 eV from measured ones on average, and anion vacancies' 0.6 eV; formation energies were 0.5 eV off for Schottky and Frenkel pairs, nearly all in halides, and a like calculation of neutral oxygen vacancies was 0.8 eV off; those tests had no larger supercell."}, "notes": ["Charges from +3 to −1 were calculated, in a supercell of 54 atoms whose images lie 13.8 Å apart. There, at one mean-value k-point, away from Γ, VASP relaxed 13 defect structures with PBEsol, and then, with r²SCAN+rVV10, the best at each charge that the defect held. A relaxation stops, often at its first step in the second functional, once it is predicted to gain under 4 meV more in the first or 8 meV in the second, and that gain is counted. One that runs out of steps may have up to 50 meV left. The size correction (after Kumagai and Oba) uses a static permittivity of 10.5.", "Where Cu has a partly filled d or f shell, its levels are less sure, since r²SCAN misplaces such a shell.", "Only the nearest neighbours are listed, so longer bonds may be left out.", "The remaining notes are on the crystal's structure and ground state.", "Without spin–orbit coupling, a narrow gap in r²SCAN+rVV10 of a compound of Sb, Te, Hg or Tl can be too wide as well as too narrow.", "With spin–orbit coupling a gap in r²SCAN+rVV10 is usually too narrow, so it needn't be nearer the real one than the gap without."], "values": {"host_band_gap_eV": 1.57, "stable_charges": [1, 0], "transition_levels": [{"charges": "+1/0", "above_valence_band_eV": 1.56, "below_conduction_band_eV": 0.01, "kind": "shallow donor"}], "formation_energy_with_fermi_level_at_valence_band_top_eV": {"+1": 0.23, "0": 1.79, "-1": 4.16}, "formation_energy_with_fermi_level_in_mid_gap_eV": 1.01, "growth_for_these_energies": {"favours_the_defect": "most", "chemical_potentials_from_elements_at_0_K_eV": {"Cu": 0.0}, "in_equilibrium_with": ["elemental Cu"]}}, "structure": {"cell": {"a": 6.52}, "sites": [["Cd", "4a", 0, 0, 0], ["Te", "4c", 0.25, 0.25, 0.25]], "relaxed_in": "r²SCAN+rVV10", "starting_structure": "a measured one from the Crystallography Open Database"}, "ground_state": {"method": "r²SCAN+rVV10", "program": "our DFT code", "energy_above_hull_meV_per_atom": 0, "magnetic_order": "none"}, "notes_on_the_results": {"notes": ["Aligned by the mean electrostatic potential, HSE06's valence-band top lies 0.22 eV below r²SCAN+rVV10's, and its conduction-band bottom 0.19 eV above r²SCAN+rVV10's, whose gap is 1.17 eV with the supercell's settings. These values leave out spin–orbit coupling, which narrows the ground state's gap by 0.26 eV. Unless it is said below, a deep level stays put while those edges move, so its depth changes by that edge's shift.", "With r²SCAN+rVV10, VASP also relaxed the states that are stable or nearly so in a larger supercell, of 128 atoms whose images lie 18.4 Å apart, and corrected them likewise. That changed their energies by +0.01 eV at +1. The results include those changes, while the structures and any other state's energy are the first cell's. Counting from the valence-band top, the first cell alone gave (+1/0) shallow, about 0.013 eV from the conduction-band bottom by a hydrogen-like model.", "The level (+1/0) is shallow: no deeper state of its electron was found by a search that began in PBEsol, and a hydrogen-like model with a calculated band mass of 0.11 free-electron masses binds it by roughly 0.013 eV. No negative state was found to be stable in the gap (though the crossing (+1/−1) lies only 0.39 eV inside the conduction band).", "At a charge of +1, it has 3 Te at 2.63 Å and 3 Cd at 2.87 Å.", "At a charge of −1 it or the atoms near it can rearrange, but the best such structure that was found misses being stable by 0.80 eV where it comes nearest: it has 1 Te at 2.54 Å and 4 Cd at 2.58 to 2.74 Å, and 2 Cd atoms have moved 0.7 to 0.9 Å towards it."]}, "run_times": {"this_property": ["Our DFT code, r²SCAN single point, 2 runs (2 atoms): 2 s (5×5×5 k-mesh) and 3 s (8×8×8 k-mesh) on 4 vCPUs (Intel Xeon 6975P-C).", "Our DFT code, r²SCAN single point with band energies, 3 runs (2 atoms): from 3 s (7×7×7 k-mesh, bands at 4 k-points) to 5 s (5×5×5 k-mesh, bands at 2 k-points) on 4 vCPUs, summing to 12 s.", "Our DFT code, HSE06 single point (2 atoms, 6×6×6 k-mesh): 4 s on 16 vCPUs (AMD EPYC).", "Our DFT code, r²SCAN DFPT Γ-point phonons, permittivity and Born charges with their ground state (2 atoms, 7×7×7 k-mesh, 10×10×10 k-mesh for the density and further k-points of its own for the field's response): 36 s on 4 vCPUs (AMD EPYC).", "pydefect, finite-size charge corrections, 14 runs: 2 s each on 4 vCPUs, summing to 28 s.", "Its runs, timed or not, include those on the perfect crystal, and any on an element, but not those behind its hull of competing phases."]}}